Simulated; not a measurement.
{"material": "amorphous SiO₂/largely crystalline HfO₂ with an oxide layer of 50% B and 50% Ce", "family": "dipole layers between amorphous silica and largely crystalline hafnia", "design": {"dopant": "B", "codopant": "Ce", "share": 50}, "added_cations_1e14_per_cm2": {"B": 3.63, "Ce": 3.63}, "method": "Learned potentials made this structure. NEP89 quenched the two films, and PET-MAD relaxed them, and then, with every mass set to 25 u, melted the middle of the stack at 5000 K, held it at 3200 K for 4.5 ps, cooled it to 1400 K in 9 ps and then to 100 K, and relaxed it. r²SCAN at 500 eV (PAW, Γ point, dipole correction) then relaxed it for up to 12 steps, towards 0.12 eV/Å. Atoms tagged 0 stayed where the potentials put them, and those tagged 2 moved as one body. The undoped stacks' and crystalline oxides' values were calculated beforehand in the DFT code, with the same PAW files. A threshold shift is the vacuum step of a blank, which is the same stack with a layer of HfO₂, less this stack's.", "check_against_measurements": "This method missed its check: for six elements, differences between mean shifts were 0.32 V off, where 0.25 was allowed and predicting no change gives 0.44. That supports a large change's direction, and not its size. The other quantities are unchecked. No measured shift was compared for B. No measured shift was compared for Ce.", "limits": "There is no silicon channel, gate metal or fixed charge, and the layer was put at the interface by hand. The potentials have no explicit long-range electrostatics. PET-MAD's energies favour large dipoles more than r²SCAN's do, so it probably exaggerates differences between layers. The slab's free faces can set its gap. The melt's height is fixed by an assumed volume for each oxide, which the added thickness mostly repeats.", "note": "This is one small glass. Its step scatters from glass to glass by 0.6 to 1.2 V, depending on the layer, so only the mean of many is a prediction. A state's shares are as the DFT code divides it among the atoms, and another division would give other shares.", "zero_of_the_shifts": "The blank only adds HfO₂ to HfO₂, which should shift nothing, yet its vacuum step lies 0.26 ± 0.05 V from that of the stack with no layer, for an unknown cause. So the zero of these shifts is unsure by about that much, and those from the blank were mostly more negative than the measured ones.", "threshold_shift_of_all_cells_V": {"mean": -0.518, "standard_error": 0.064, "cells": 124, "mean_from_the_stack_with_no_layer": -0.257}, "r2SCAN": {"vacuum_step_hafnia_less_silica_eV": -0.474, "slab_gap_eV": 0.686, "highest_filled_state_shares": {"Si": 0.0, "O": 0.95, "Hf": 0.05, "Ce": 0.0, "B": 0.0}, "lowest_empty_state_shares": {"Si": 0.0, "O": 0.04, "Hf": 0.0, "Ce": 0.95, "B": 0.0}, "threshold_shift_V": -1.458, "largest_force_left_eV_per_angstrom": 0.094, "dopants": {"B": {"effective_coordination_number": 2.99, "oxygen_bond_angstrom": 1.365, "share_of_its_oxygens_on_Si": 0.64, "share_of_its_oxygens_on_Hf": 0.18}, "Ce": {"effective_coordination_number": 4.82, "oxygen_bond_angstrom": 2.227, "share_of_its_oxygens_on_Si": 0.53, "share_of_its_oxygens_on_Hf": 0.53}}, "Si_O_Si_bridges": 38, "oxygens_on_one_Si": 20, "O_O_bonds": 0}, "structure_from_the_learned_potentials": {"cell_angstrom": [10.5, 10.5, 29.0], "elements": "Si O O O O Si Si O O O Si O Si O O Si Si O Si Si O O O O O O O Si O O Si O O O O O O O Si O Si Si O O Si O Si O O O O Si O O O O Si O O O Si O O Si O O Si O O Si Si Si O Hf Hf O O O O O O O O Hf O Hf O O O O O Hf O Hf O Hf O O O O O Hf Hf O O Hf Hf O O O O O Hf Hf O O O O Hf Hf O O O O Hf Hf O O O O Hf Hf O O Hf Hf O Hf Hf O O O Hf O O O Ce O B O B O Ce O O B O O O O O Ce O Ce B O", "tags": "0000010110110111001010101011001011000011011001010110110111100001101001002212221211111122212121211221211122121112221111221221121112222221122122111111111111111111111111", "positions_angstrom": [[2.89, 8.423, 5.756], [7.888, 6.806, 6.104], [8.286, 2.009, 7.083], [9.665, 8.575, 5.608], [4.387, 8.602, 5.181], [7.037, 10.231, 13.825], [6.776, 9.222, 8.638], [4.094, 3.227, 9.875], [10.219, 1.969, 15.703], [8.072, 8.752, 7.774], [1.98, 5.713, 14.413], [8.548, 3.147, 13.43], [1.938, 3.24, 6.823], [7.186, 0.035, 9.539], [6.346, 2.216, 10.561], [8.458, 5.969, 9.781], [1.843, 8.073, 8.297], [3.144, 2.26, 6.344], [8.842, 1.914, 19.187], [1.388, 6.0, 6.298], [4.967, 0.076, 11.107], [4.971, 0.527, 5.591], [10.458, 9.983, 10.409], [1.742, 9.541, 5.399], [8.523, 4.84, 10.911], [8.966, 5.626, 8.292], [9.237, 7.423, 10.154], [5.016, 1.52, 14.937], [0.643, 9.047, 7.756], [0.4, 2.81, 6.519], [0.936, 0.559, 9.601], [2.182, 4.626, 6.06], [6.036, 8.45, 9.848], [5.506, 0.06, 14.283], [7.006, 9.18, 5.346], [5.868, 2.868, 6.035], [1.496, 6.551, 7.829], [10.315, 5.756, 6.0], [0.006, 8.364, 10.618], [6.815, 6.132, 9.609], [8.16, 8.385, 6.179], [6.49, 0.603, 10.923], [7.305, 0.363, 12.307], [10.125, 0.452, 6.128], [8.85, 5.644, 6.669], [1.647, 1.836, 10.392], [0.329, 9.528, 6.218], [1.466, 7.872, 9.926], [4.987, 1.571, 8.095], [8.124, 0.242, 14.957], [0.313, 5.642, 11.923], [9.874, 1.693, 7.1], [2.303, 10.19, 9.314], [6.527, 6.912, 12.069], [2.157, 7.042, 5.321], [4.272, 6.929, 10.665], [5.854, 7.002, 10.557], [1.927, 4.389, 10.795], [3.44, 1.88, 15.115], [5.635, 9.435, 7.511], [4.702, 1.822, 6.502], [6.578, 3.609, 8.397], [3.113, 8.473, 7.373], [10.216, 6.762, 12.938], [6.424, 4.069, 17.097], [1.97, 3.516, 8.408], [2.446, 3.182, 9.901], [10.328, 1.296, 8.585], [8.047, 4.34, 6.205], [5.484, 2.674, 9.22], [7.188, 3.207, 6.927], [5.518, 9.542, 5.897], [3.531, 2.088, 21.992], [0.03, 0.617, 23.385], [10.458, 5.659, 16.633], [7.026, 2.087, 21.996], [5.276, 4.575, 23.761], [5.281, 7.016, 23.812], [7.019, 6.512, 18.438], [5.282, 9.824, 23.758], [7.243, 8.622, 13.594], [9.07, 3.305, 19.972], [1.816, 5.855, 19.85], [7.077, 5.822, 16.306], [1.815, 0.659, 19.503], [2.271, 7.36, 18.617], [0.027, 4.615, 21.804], [0.025, 7.339, 21.999], [0.036, 9.866, 21.8], [8.865, 8.629, 20.188], [1.783, 9.822, 23.756], [6.838, 10.307, 19.75], [3.528, 4.616, 21.806], [3.436, 4.466, 19.65], [0.028, 2.09, 21.998], [5.425, 7.728, 18.16], [1.668, 8.681, 20.079], [3.529, 7.336, 22.002], [8.776, 4.575, 23.76], [3.608, 8.877, 18.19], [7.033, 7.335, 21.993], [0.071, 10.169, 19.657], [0.217, 4.589, 19.68], [3.049, 6.898, 14.521], [1.783, 1.763, 23.808], [3.531, 0.617, 23.383], [3.471, 10.173, 19.726], [8.775, 7.019, 23.819], [8.862, 4.462, 16.136], [0.439, 6.421, 14.365], [8.796, 7.002, 16.442], [3.535, 9.861, 21.801], [7.029, 5.869, 23.389], [8.777, 3.205, 22.287], [5.351, 8.818, 20.166], [0.592, 4.027, 17.782], [5.089, 0.815, 19.339], [1.333, 7.07, 16.986], [7.028, 0.619, 23.387], [8.778, 8.455, 22.284], [2.254, 4.873, 13.057], [1.776, 4.571, 23.76], [8.783, 9.828, 23.752], [3.533, 3.244, 17.956], [9.878, 0.082, 16.219], [1.778, 8.452, 22.284], [5.959, 2.565, 14.075], [1.796, 3.368, 20.207], [1.547, 0.205, 16.537], [5.276, 1.768, 23.814], [5.278, 3.207, 22.287], [5.282, 8.453, 22.285], [1.772, 7.014, 23.814], [7.029, 9.865, 21.804], [0.024, 5.867, 23.39], [8.639, 7.721, 18.4], [5.646, 7.196, 16.308], [1.779, 3.205, 22.284], [3.526, 5.867, 23.392], [7.033, 9.165, 18.15], [8.777, 1.768, 23.814], [7.03, 4.613, 21.805], [5.506, 2.653, 18.146], [5.159, 3.502, 20.054], [7.373, 1.72, 18.543], [5.686, 1.562, 16.429], [7.149, 4.209, 12.531], [9.973, 9.287, 17.892], [1.644, 9.741, 15.533], [8.609, 6.721, 13.111], [3.003, 8.241, 14.192], [1.707, 4.69, 15.616], [3.551, 9.059, 10.899], [10.014, 1.329, 18.239], [0.421, 9.454, 14.974], [7.459, 7.476, 12.937], [9.896, 6.146, 18.67], [4.04, 6.265, 18.718], [6.858, 5.068, 14.42], [3.132, 8.653, 12.898], [2.813, 9.16, 15.189], [7.869, 2.771, 15.438], [0.135, 8.161, 12.231], [1.817, 2.499, 16.507], [1.497, 4.958, 11.927], [8.775, 0.678, 20.263]]}, "structure_after_r2SCAN": {"cell_angstrom": [10.5, 10.5, 29.0], "elements": "Si O O O O Si Si O O O Si O Si O O Si Si O Si Si O O O O O O O Si O O Si O O O O O O O Si O Si Si O O Si O Si O O O O Si O O O O Si O O O Si O O Si O O Si O O Si Si Si O Hf Hf O O O O O O O O Hf O Hf O O O O O Hf O Hf O Hf O O O O O Hf Hf O O Hf Hf O O O O O Hf Hf O O O O Hf Hf O O O O Hf Hf O O O O Hf Hf O O Hf Hf O Hf Hf O O O Hf O O O Ce O B O B O Ce O O B O O O O O Ce O Ce B O", "tags": "0000010110110111001010101011001011000011011001010110110111100001101001002212221211111122212121211221211122121112221111221221121112222221122122111111111111111111111111", "positions_angstrom": [[2.89, 8.423, 5.756], [7.888, 6.806, 6.104], [8.286, 2.009, 7.083], [9.665, 8.575, 5.608], [4.387, 8.602, 5.181], [7.389, 10.363, 13.787], [6.776, 9.222, 8.638], [4.114, 3.204, 9.874], [10.587, 2.143, 15.594], [8.072, 8.752, 7.774], [2.367, 5.912, 14.31], [8.826, 3.271, 13.34], [1.938, 3.24, 6.823], [7.24, 0.014, 9.53], [6.399, 2.22, 10.523], [8.562, 5.983, 9.806], [1.843, 8.073, 8.297], [3.144, 2.26, 6.344], [9.324, 2.096, 19.035], [1.388, 6.0, 6.298], [5.125, 0.074, 11.175], [4.971, 0.527, 5.591], [10.501, 10.008, 10.394], [1.742, 9.541, 5.399], [8.726, 4.847, 10.899], [8.966, 5.626, 8.292], [9.331, 7.45, 10.145], [5.384, 1.658, 14.855], [0.643, 9.047, 7.756], [0.4, 2.81, 6.519], [0.95, 0.606, 9.604], [2.182, 4.626, 6.06], [6.022, 8.429, 9.813], [5.866, 0.167, 14.274], [7.006, 9.18, 5.346], [5.868, 2.868, 6.035], [1.496, 6.551, 7.829], [10.315, 5.756, 6.0], [0.083, 8.402, 10.611], [6.902, 6.122, 9.755], [8.16, 8.385, 6.179], [6.623, 0.636, 10.924], [7.556, 0.45, 12.232], [10.125, 0.452, 6.128], [8.85, 5.644, 6.669], [1.648, 1.87, 10.41], [0.329, 9.528, 6.218], [1.55, 7.909, 9.923], [4.987, 1.571, 8.095], [8.509, 0.404, 14.867], [0.483, 5.702, 11.956], [9.874, 1.693, 7.1], [2.333, 10.258, 9.303], [6.758, 7.088, 12.128], [2.157, 7.042, 5.321], [4.404, 6.949, 10.881], [5.975, 7.052, 10.682], [2.001, 4.42, 10.769], [3.812, 2.025, 15.009], [5.635, 9.435, 7.511], [4.702, 1.822, 6.502], [6.578, 3.609, 8.397], [3.113, 8.473, 7.373], [10.445, 6.847, 12.96], [6.975, 4.2, 17.024], [1.97, 3.516, 8.408], [2.466, 3.19, 9.895], [10.328, 1.296, 8.585], [8.047, 4.34, 6.205], [5.499, 2.668, 9.216], [7.188, 3.207, 6.927], [5.518, 9.542, 5.897], [4.016, 2.27, 21.844], [0.515, 0.8, 23.237], [10.893, 5.848, 16.527], [7.511, 2.27, 21.848], [5.76, 4.757, 23.614], [5.766, 7.198, 23.664], [7.466, 6.701, 18.294], [5.767, 10.007, 23.61], [7.624, 8.759, 13.6], [9.544, 3.486, 19.82], [2.284, 6.056, 19.692], [7.547, 5.984, 16.224], [2.313, 0.85, 19.362], [2.752, 7.556, 18.465], [0.512, 4.798, 21.656], [0.51, 7.521, 21.851], [0.521, 10.049, 21.652], [9.323, 8.829, 20.039], [2.268, 10.004, 23.608], [7.34, 10.471, 19.612], [4.013, 4.798, 21.658], [3.915, 4.682, 19.516], [0.513, 2.272, 21.85], [5.888, 7.935, 17.983], [2.156, 8.873, 19.926], [4.014, 7.519, 21.854], [9.261, 4.757, 23.612], [4.087, 9.077, 18.032], [7.518, 7.517, 21.845], [0.565, 10.36, 19.524], [0.689, 4.783, 19.563], [3.438, 7.094, 14.432], [2.268, 1.946, 23.66], [4.016, 0.8, 23.235], [3.962, 10.352, 19.59], [9.26, 7.202, 23.671], [9.324, 4.682, 15.929], [0.814, 6.607, 14.32], [9.251, 7.204, 16.317], [4.02, 10.044, 21.653], [7.514, 6.051, 23.241], [9.262, 3.387, 22.139], [5.837, 9.001, 20.007], [1.025, 4.199, 17.651], [5.584, 1.001, 19.216], [1.788, 7.251, 16.855], [7.512, 0.802, 23.239], [9.263, 8.637, 22.136], [2.596, 5.146, 12.905], [2.261, 4.754, 23.612], [9.268, 10.01, 23.604], [4.011, 3.451, 17.818], [10.301, 0.25, 16.092], [2.263, 8.635, 22.136], [6.287, 2.66, 13.917], [2.277, 3.572, 20.046], [1.978, 0.414, 16.44], [5.761, 1.95, 23.666], [5.763, 3.389, 22.139], [5.766, 8.635, 22.137], [2.257, 7.196, 23.666], [7.514, 10.047, 21.656], [0.509, 6.05, 23.242], [9.096, 7.917, 18.265], [6.117, 7.363, 16.146], [2.264, 3.388, 22.136], [4.011, 6.049, 23.244], [7.51, 9.353, 17.986], [9.262, 1.95, 23.666], [7.515, 4.795, 21.657], [5.969, 2.818, 18.065], [5.635, 3.7, 19.912], [7.871, 1.879, 18.36], [6.08, 1.755, 16.323], [7.312, 4.263, 12.511], [10.444, 9.472, 17.76], [2.095, 9.972, 15.43], [8.847, 6.776, 13.16], [3.336, 8.432, 14.125], [2.136, 4.852, 15.481], [3.665, 9.124, 10.822], [10.515, 1.519, 18.099], [0.891, 9.692, 14.828], [7.739, 7.588, 12.971], [10.332, 6.32, 18.548], [4.512, 6.464, 18.557], [7.147, 5.128, 14.395], [3.264, 8.839, 12.82], [3.262, 9.359, 15.123], [8.286, 2.937, 15.359], [0.276, 8.241, 12.209], [2.233, 2.686, 16.46], [1.695, 5.078, 11.886], [9.264, 0.873, 20.122]]}, "run_times": ["melt and quench of 2 cells with the learned potential PET-MAD, 64 runs (166 atoms): 3,548 to 6,232 s each on 4 vCPUs (AMD EPYC, Intel Xeon).", "r²SCAN relaxation, 127 runs (166 atoms): 503 to 9,206 s each on 16 vCPUs (AMD EPYC, Intel Xeon).", "HSE06 single point, 4 runs (166 atoms): 653 to 1,732 s each on 16 vCPUs (AMD EPYC, Intel Xeon)."]}